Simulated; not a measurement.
{"formula": "NaZn2GaSe4", "space_group": "I-42m", "property": "electric field gradients and quadrupole couplings", "method": {"name": "r²SCAN+rVV10", "program": "dft", "known_error": "In our tests on 74 crystals, 83 quadrupole couplings of various elements lay typically 10% from the measured ones, and within 25% four times in five, though small ones can be far off."}, "notes": ["The gradients are for atoms at rest. Vzz is the tensor's principal value of largest size. A coupling is the size of eQVzz/h, for the isotope's tabulated quadrupole moment Q (Stone, IAEA, INDC(NDS)-0833, 2021).", "The remaining notes are on the crystal's structure and ground state.", "The gap in r²SCAN+rVV10 is typically 20 to 30% too narrow, by our tests."], "values": {"sites": {"Na": {"Vzz_1e21_V_per_m2": 0.55, "asymmetry": 0.0, "isotope": "23Na", "quadrupole_coupling_size_MHz": 1.39, "highest_NQR_line_MHz": 0.695}, "Zn": {"Vzz_1e21_V_per_m2": 2.38, "asymmetry": 0.0, "isotope": "67Zn", "quadrupole_coupling_size_MHz": 7.03, "highest_NQR_line_MHz": 2.11}, "Ga": {"Vzz_1e21_V_per_m2": -1.65, "asymmetry": 0.0, "Vzz_axis": "along c", "isotope": "69Ga", "quadrupole_coupling_size_MHz": 6.84, "highest_NQR_line_MHz": 3.42}, "Se": {"Vzz_1e21_V_per_m2": -23.0, "asymmetry": 0.39}}}, "structure": {"cell": {"a": 5.969, "c": 10.908}, "sites": [["Na", "2a", 0, 0, 0], ["Zn", "4d", 0, 0.5, 0.25], ["Ga", "2b", 0, 0, 0.5], ["Se", "8i", 0.2269, 0.2269, 0.3673]], "relaxed_in": "r²SCAN+rVV10", "starting_structure": "a calculated one, made by putting other elements into a structure from the Materials Project or the Crystallography Open Database and relaxing it with the learned potential PET-OMat"}, "ground_state": {"method": "r²SCAN+rVV10", "program": "dft", "energy_above_hull_meV_per_atom": 54, "magnetic_order": "none"}, "notes_on_the_results": {"notes": ["By Löwdin's projections, Ga's p orbital along the axis of Vzz holds 0.60 electrons, and the two across it 0.57 each on average. These counts move charge from anions to cations, so they compare only between sites with like neighbours, and to about 0.03 electron. In our tests an imbalance of under 0.2 electron followed the gradient poorly."]}, "run_times": {"this_property": ["r²SCAN+rVV10 single point with electric field gradients (8 atoms, 200 k-points): 36 s on 4 vCPUs (Intel Xeon).", "r²SCAN+rVV10 single point (8 atoms, 200 k-points): 21 s on 4 vCPUs (Intel Xeon).", "Together these used 3.8 vCPU-minutes."]}}